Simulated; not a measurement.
{"formula": "Ba3As2P", "space_group": "P-62m", "property": "infrared spectrum", "method": {"name": "r²SCAN+rVV10, from the harmonic vibrations at Γ and the Born charges, with the response to a field in r²SCAN", "program": "dft", "known_error": "In our tests of r²SCAN on 200 measured infrared and Raman lines of 41 crystals, half of the frequencies were within 1.6% and nine in ten within 7%, soft ones worst, but no intensity was compared with a measurement."}, "notes": ["By symmetry, the optical modes are 4A1′ + 5E″, seen in Raman spectra alone; 3A2″, seen in infrared spectra alone; 6E′, seen in both Raman and infrared spectra; and A1″ + 3A2′, seen in neither.", "Only a few kinds of bond are examined in naming a mode's motion, so it may also stretch others.", "The lines are at their harmonic, transverse frequencies. Stability away from Γ wasn't calculated. Intensities are areas, averaged over directions and for a mole of the formula as it's written. A relative one has the largest as 100, and is null where symmetry forbids the line. Brackets give the direction of the field that is absorbed. Only the main shares of the kinetic energy are given."], "caution": "The crystal's structure or ground state is in some doubt; see the notes after the results.", "structure": {"cell": {"a": 8.61, "c": 6.492}, "sites": [["Ba", "3f", 0.2983, 0, 0], ["Ba", "3g", 0.6453, 0, 0.5], ["As", "4h", "1/3", "2/3", 0.1951], ["P", "2e", 0, 0, 0.3267]], "relaxed_in": "r²SCAN+rVV10", "starting_structure": "a calculated one from the Open Quantum Materials Database"}, "values": {"infrared_active_lines": 9, "strongest_line_cm-1": 185, "its_intensity_km_per_mol": 381, "total_intensity_km_per_mol": 1251, "highest_polar_longitudinal_frequency_cm-1": 210, "lines": [{"frequency_cm-1": 71, "symmetry": "E″", "relative_intensity": null, "raman_active": true, "kinetic_energy": "Ba 76%, As 23%"}, {"frequency_cm-1": 76, "symmetry": "E″", "relative_intensity": null, "raman_active": true, "kinetic_energy": "Ba 93%"}, {"frequency_cm-1": 77, "symmetry": "A2′", "relative_intensity": null, "raman_active": false, "kinetic_energy": "Ba 98%"}, {"frequency_cm-1": 81, "symmetry": "E′ (⊥ c)", "relative_intensity": 0, "raman_active": true, "kinetic_energy": "Ba 89%"}, {"frequency_cm-1": 83, "symmetry": "A1′", "relative_intensity": null, "raman_active": true, "kinetic_energy": "Ba 99%"}, {"frequency_cm-1": 84, "symmetry": "E′ (⊥ c)", "relative_intensity": 3, "raman_active": true, "kinetic_energy": "Ba 84%, As 16%"}, {"frequency_cm-1": 85, "symmetry": "A1″", "relative_intensity": null, "raman_active": false, "kinetic_energy": "As 100%", "motion": "shifts As₂ groups"}, {"frequency_cm-1": 92, "symmetry": "E′ (⊥ c)", "relative_intensity": 3, "raman_active": true, "kinetic_energy": "Ba 86%"}, {"frequency_cm-1": 92, "symmetry": "A2″ (∥ c)", "relative_intensity": 50, "raman_active": false, "kinetic_energy": "As 73%, Ba 24%", "motion": "shifts As₂ groups"}, {"frequency_cm-1": 109, "symmetry": "E″", "relative_intensity": null, "raman_active": true, "kinetic_energy": "As 91%", "motion": "turns As₂ groups"}, {"frequency_cm-1": 110, "symmetry": "A2″ (∥ c)", "relative_intensity": 12, "raman_active": false, "kinetic_energy": "Ba 95%"}, {"frequency_cm-1": 113, "symmetry": "A2′", "relative_intensity": null, "raman_active": false, "kinetic_energy": "Ba 100%"}, {"frequency_cm-1": 116, "symmetry": "A1′", "relative_intensity": null, "raman_active": true, "kinetic_energy": "Ba 100%"}, {"frequency_cm-1": 118, "symmetry": "E″", "relative_intensity": null, "raman_active": true, "kinetic_energy": "As 81%, Ba 19%", "motion": "turns As₂ groups"}, {"frequency_cm-1": 133, "symmetry": "E′ (⊥ c)", "relative_intensity": 47, "raman_active": true, "kinetic_energy": "As 75%, Ba 25%", "motion": "shifts As₂ groups"}, {"frequency_cm-1": 140, "symmetry": "E′ (⊥ c)", "relative_intensity": 55, "raman_active": true, "kinetic_energy": "As 62%, Ba 38%", "motion": "shifts As₂ groups"}, {"frequency_cm-1": 148, "symmetry": "A2″ (∥ c)", "relative_intensity": 60, "raman_active": false, "kinetic_energy": "P 89%", "motion": "shifts P₂ groups"}, {"frequency_cm-1": 151, "symmetry": "E″", "relative_intensity": null, "raman_active": true, "kinetic_energy": "P 95%", "motion": "turns P₂ groups"}, {"frequency_cm-1": 185, "symmetry": "E′ (⊥ c)", "relative_intensity": 100, "raman_active": true, "kinetic_energy": "P 91%", "motion": "shifts P₂ groups"}, {"frequency_cm-1": 214, "symmetry": "A2′", "relative_intensity": null, "raman_active": false, "kinetic_energy": "As 98%", "motion": "stretches As–As"}, {"frequency_cm-1": 218, "symmetry": "A1′", "relative_intensity": null, "raman_active": true, "kinetic_energy": "As 99%", "motion": "stretches As–As"}, {"frequency_cm-1": 416, "symmetry": "A1′", "relative_intensity": null, "raman_active": true, "kinetic_energy": "P 100%", "motion": "stretches P–P"}]}, "ground_state": {"method": "r²SCAN+rVV10", "program": "dft", "energy_above_hull_meV_per_atom": 9, "magnetic_order": "none"}, "notes_on_the_results": {"notes": ["The Born charges, as means over directions and each element's atoms, are 2.29 for Ba, −2.27 for As and −2.32 for P.", "The remaining notes are on the crystal's structure and ground state.", "At its size, the gap in r²SCAN+rVV10 is typically 20 to 40% too narrow, by our tests, and can be under half the real one."]}, "run_times": {"this_property": ["r²SCAN+rVV10 finite-difference Γ-point phonons with their ground state (12 atoms, 150 k-points): 1.9 min on 16 vCPUs (AMD EPYC).", "r²SCAN DFPT permittivity and Born charges with their ground state (12 atoms, 150 k-points, 288-point k-mesh for the density and further k-points of its own for the field's response): 86 s on 16 vCPUs (AMD EPYC).", "Together these used 53 vCPU-minutes."]}}